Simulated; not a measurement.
{"series": "On β-ZrF₄(-111), one Zr atom takes one HCOO after another", "what_changes": "their number", "about": "These values are gathered from the members' own records, and the series may have further members that aren't given here. A pair of members is compared in the methods that have both. The methods disagree on it if two put it in opposite orders, each by more than any stated margin, and it's otherwise too close to tell if one is within that margin. Signs are counted likewise. A percentage is null where the mean size is within the margin. Agreement between methods doesn't show that they're right.", "quantities": [{"quantity": "the energy to take up the last ligand from its acid, in eV", "methods_and_checks": ["A model of a step in thermal atomic layer etching. Materials and reagents are varied systematically, so this pair needn't be a known or workable etch. Each value is the energy of its equation's right side less the left, so a large positive one is a very unfavourable step. What isn't in square brackets is a gas. Each gas is the one written molecule, though some would condense or form dimers, as those of Al and Ga do strongly. Plane-wave PAW DFT, with no zero-point terms. Learned potentials proposed the structures, r²SCAN+rVV10 converged them, and any other method is a single point on those. RPBE has no dispersion term, so can put a state that dispersion binds, as it does a large adsorbed molecule, far too high. This sort missed our check against the temperatures at which chlorosilanes and TiCl₄ begin to etch fluoride powders, which tests only an order. Over 17 cases, the energy of an atom's whole removal from one flat face in r²SCAN+rVV10 put 28 of 38 like pairs (74%) in the measured order, where the mark was 75% and chance gives 50%. Those cases rest on seven slabs, and no other ligand or sort of surface was tested. With two or more ligands on the atom, one search alone can miss a far lower form. "], "members": [{"member": "1", "note": "[surface] + HCOOH → [Zr with 1 HCOO] + HF.", "r²SCAN+rVV10": 0.0, "HSE06-D3(BJ)": 0.05, "rev-vdW-DF2": 0.13, "RPBE": 0.67, "ωB97M-V": -0.03}, {"member": "2", "note": "[Zr with 1 HCOO] + HCOOH → [Zr with 2 HCOO] + HF.", "r²SCAN+rVV10": -0.01, "HSE06-D3(BJ)": -0.06, "rev-vdW-DF2": 0.09, "RPBE": 0.47, "ωB97M-V": -0.02}, {"member": "3", "note": "[Zr with 2 HCOO] + HCOOH → [Zr with 3 HCOO] + HF.", "r²SCAN+rVV10": -0.05, "HSE06-D3(BJ)": 0.1, "ωB97M-V": -0.1}, {"member": "4", "note": "[Zr with 3 HCOO] + HCOOH → [Zr with 4 HCOO] + HF. By a learned potential, the surface with 4 HCOO on its Zr atom and 4 F fewer is metastable by about 0.2 eV.", "r²SCAN+rVV10": 0.24, "HSE06-D3(BJ)": 0.06, "ωB97M-V": 0.25}]}, {"quantity": "the energy for the atom to leave with its ligands, in eV", "methods_and_checks": ["A model of a step in thermal atomic layer etching. Materials and reagents are varied systematically, so this pair needn't be a known or workable etch. Each value is the energy of its equation's right side less the left, so a large positive one is a very unfavourable step. What isn't in square brackets is a gas. Each gas is the one written molecule, though some would condense or form dimers, as those of Al and Ga do strongly. Plane-wave PAW DFT, with no zero-point terms. Learned potentials proposed the structures, r²SCAN+rVV10 converged them, and any other method is a single point on those. RPBE has no dispersion term, so can put a state that dispersion binds, as it does a large adsorbed molecule, far too high. This sort missed our check against the temperatures at which chlorosilanes and TiCl₄ begin to etch fluoride powders, which tests only an order. Over 17 cases, the energy of an atom's whole removal from one flat face in r²SCAN+rVV10 put 28 of 38 like pairs (74%) in the measured order, where the mark was 75% and chance gives 50%. Those cases rest on seven slabs, and no other ligand or sort of surface was tested. With two or more ligands on the atom, one search alone can miss a far lower form. "], "members": [{"member": "1", "note": "[Zr with 1 HCOO] → [vacancy] + ZrF₃(HCOO).", "r²SCAN+rVV10": 2.96, "HSE06-D3(BJ)": 2.6, "rev-vdW-DF2": 2.18, "RPBE": 0.29, "ωB97M-V": 2.98}, {"member": "2", "note": "[Zr with 2 HCOO] → [vacancy] + ZrF₂(HCOO)₂.", "r²SCAN+rVV10": 3.14, "HSE06-D3(BJ)": 2.86, "rev-vdW-DF2": 2.34, "RPBE": 0.26, "ωB97M-V": 3.13}, {"member": "3", "note": "[Zr with 3 HCOO] → [vacancy] + ZrF(HCOO)₃.", "r²SCAN+rVV10": 3.3, "HSE06-D3(BJ)": 2.93, "rev-vdW-DF2": 2.41, "RPBE": -0.07, "ωB97M-V": 3.34}, {"member": "4", "note": "[Zr with 4 HCOO] → [vacancy] + Zr(HCOO)₄. By a learned potential, the surface with 4 HCOO on its Zr atom and 4 F fewer is metastable by about 0.2 eV.", "r²SCAN+rVV10": 3.3, "HSE06-D3(BJ)": 3.15, "rev-vdW-DF2": 2.59, "RPBE": 0.33, "ωB97M-V": 3.32}], "agreement": {"margin": 0.03, "all methods but RPBE": {"on_each_member's_sign": {"agree": 4, "disagree": 0}, "on_each_pair's_order": {"agree": 5, "disagree": 0, "too_close_to_tell": 1}}, "all methods": {"on_each_member's_sign": {"agree": 3, "disagree": 1}, "on_each_pair's_order": {"agree": 2, "disagree": 2, "too_close_to_tell": 2}}, "HSE06-D3(BJ) against r²SCAN+rVV10": {"on_each_member's_sign": {"agree": 4, "disagree": 0}, "on_each_pair's_order": {"agree": 5, "disagree": 0, "too_close_to_tell": 1}, "mean_difference": -0.29, "mean_absolute_difference_as_percent_of_the_mean_size": 9.1, "mean_absolute_difference_in_changes_between_members_as_percent_of_their_mean_size": 62.7}, "rev-vdW-DF2 against r²SCAN+rVV10": {"on_each_member's_sign": {"agree": 4, "disagree": 0}, "on_each_pair's_order": {"agree": 5, "disagree": 0, "too_close_to_tell": 1}, "mean_difference": -0.795, "mean_absolute_difference_as_percent_of_the_mean_size": 25.0, "mean_absolute_difference_in_changes_between_members_as_percent_of_their_mean_size": 47.5}, "ωB97M-V against r²SCAN+rVV10": {"on_each_member's_sign": {"agree": 4, "disagree": 0}, "on_each_pair's_order": {"agree": 5, "disagree": 0, "too_close_to_tell": 1}, "mean_difference": 0.0175, "mean_absolute_difference_as_percent_of_the_mean_size": 0.7, "mean_absolute_difference_in_changes_between_members_as_percent_of_their_mean_size": 12.7}, "RPBE against r²SCAN+rVV10": {"on_each_member's_sign": {"agree": 3, "disagree": 1}, "on_each_pair's_order": {"agree": 2, "disagree": 2, "too_close_to_tell": 2}, "mean_difference": -2.97, "mean_absolute_difference_as_percent_of_the_mean_size": 93.6, "mean_absolute_difference_in_changes_between_members_as_percent_of_their_mean_size": 185.6}}}, {"quantity": "the energy of the whole removal from this site, in eV", "methods_and_checks": ["A model of a step in thermal atomic layer etching. Materials and reagents are varied systematically, so this pair needn't be a known or workable etch. Each value is the energy of its equation's right side less the left, so a large positive one is a very unfavourable step. What isn't in square brackets is a gas. Each gas is the one written molecule, though some would condense or form dimers, as those of Al and Ga do strongly. Plane-wave PAW DFT, with no zero-point terms. Learned potentials proposed the structures, r²SCAN+rVV10 converged them, and any other method is a single point on those. RPBE has no dispersion term, so can put a state that dispersion binds, as it does a large adsorbed molecule, far too high. This sort missed our check against the temperatures at which chlorosilanes and TiCl₄ begin to etch fluoride powders, which tests only an order. Over 17 cases, the energy of an atom's whole removal from one flat face in r²SCAN+rVV10 put 28 of 38 like pairs (74%) in the measured order, where the mark was 75% and chance gives 50%. Those cases rest on seven slabs, and no other ligand or sort of surface was tested. With two or more ligands on the atom, one search alone can miss a far lower form. "], "members": [{"member": "1", "note": "[surface] + HCOOH → [vacancy] + ZrF₃(HCOO) + HF.", "r²SCAN+rVV10": 2.96, "HSE06-D3(BJ)": 2.65, "rev-vdW-DF2": 2.31, "RPBE": 0.96, "ωB97M-V": 2.95}, {"member": "2", "note": "[surface] + 2 HCOOH → [vacancy] + ZrF₂(HCOO)₂ + 2 HF.", "r²SCAN+rVV10": 3.13, "HSE06-D3(BJ)": 2.85, "rev-vdW-DF2": 2.55, "RPBE": 1.4, "ωB97M-V": 3.08}, {"member": "3", "note": "[surface] + 3 HCOOH → [vacancy] + ZrF(HCOO)₃ + 3 HF.", "r²SCAN+rVV10": 3.24, "HSE06-D3(BJ)": 3.02, "rev-vdW-DF2": 2.75, "RPBE": 1.82, "ωB97M-V": 3.2}, {"member": "4", "note": "[surface] + 4 HCOOH → [vacancy] + Zr(HCOO)₄ + 4 HF.", "r²SCAN+rVV10": 3.48, "HSE06-D3(BJ)": 3.31, "rev-vdW-DF2": 3.06, "RPBE": 2.37, "ωB97M-V": 3.43}], "agreement": {"margin": 0.03, "all methods but RPBE": {"on_each_member's_sign": {"agree": 4, "disagree": 0}, "on_each_pair's_order": {"agree": 6, "disagree": 0}}, "all methods": {"on_each_member's_sign": {"agree": 4, "disagree": 0}, "on_each_pair's_order": {"agree": 6, "disagree": 0}}, "HSE06-D3(BJ) against r²SCAN+rVV10": {"on_each_member's_sign": {"agree": 4, "disagree": 0}, "on_each_pair's_order": {"agree": 6, "disagree": 0}, "mean_difference": -0.245, "mean_absolute_difference_as_percent_of_the_mean_size": 7.7, "mean_absolute_difference_in_changes_between_members_as_percent_of_their_mean_size": 28.7}, "rev-vdW-DF2 against r²SCAN+rVV10": {"on_each_member's_sign": {"agree": 4, "disagree": 0}, "on_each_pair's_order": {"agree": 6, "disagree": 0}, "mean_difference": -0.535, "mean_absolute_difference_as_percent_of_the_mean_size": 16.7, "mean_absolute_difference_in_changes_between_members_as_percent_of_their_mean_size": 46.7}, "ωB97M-V against r²SCAN+rVV10": {"on_each_member's_sign": {"agree": 4, "disagree": 0}, "on_each_pair's_order": {"agree": 6, "disagree": 0}, "mean_difference": -0.0375, "mean_absolute_difference_as_percent_of_the_mean_size": 1.2, "mean_absolute_difference_in_changes_between_members_as_percent_of_their_mean_size": 7.8}, "RPBE against r²SCAN+rVV10": {"on_each_member's_sign": {"agree": 4, "disagree": 0}, "on_each_pair's_order": {"agree": 6, "disagree": 0}, "mean_difference": -1.56, "mean_absolute_difference_as_percent_of_the_mean_size": 48.9, "mean_absolute_difference_in_changes_between_members_as_percent_of_their_mean_size": 178.4}}}, {"quantity": "the energy of the whole removal from the bulk crystal, in eV", "methods_and_checks": ["A model of a step in thermal atomic layer etching. Materials and reagents are varied systematically, so this pair needn't be a known or workable etch. Each value is the energy of its equation's right side less the left, so a large positive one is a very unfavourable step. What isn't in square brackets is a gas. Each gas is the one written molecule, though some would condense or form dimers, as those of Al and Ga do strongly. Plane-wave PAW DFT, with no zero-point terms. Learned potentials proposed the structures, r²SCAN+rVV10 converged them, and any other method is a single point on those. RPBE has no dispersion term, so can put a state that dispersion binds, as it does a large adsorbed molecule, far too high. This sort missed our check against the temperatures at which chlorosilanes and TiCl₄ begin to etch fluoride powders, which tests only an order. Over 17 cases, the energy of an atom's whole removal from one flat face in r²SCAN+rVV10 put 28 of 38 like pairs (74%) in the measured order, where the mark was 75% and chance gives 50%. Those cases rest on seven slabs, and no other ligand or sort of surface was tested. With two or more ligands on the atom, one search alone can miss a far lower form. "], "members": [{"member": "1", "note": "[Zr's share of the crystal] + HCOOH → ZrF₃(HCOO) + HF.", "r²SCAN+rVV10": 2.8, "HSE06-D3(BJ)": 2.52, "rev-vdW-DF2": 2.18, "RPBE": 0.81, "ωB97M-V": 2.83}, {"member": "2", "note": "[Zr's share of the crystal] + 2 HCOOH → ZrF₂(HCOO)₂ + 2 HF.", "r²SCAN+rVV10": 2.97, "HSE06-D3(BJ)": 2.72, "rev-vdW-DF2": 2.42, "RPBE": 1.25, "ωB97M-V": 2.96}, {"member": "3", "note": "[Zr's share of the crystal] + 3 HCOOH → ZrF(HCOO)₃ + 3 HF.", "r²SCAN+rVV10": 3.09, "HSE06-D3(BJ)": 2.89, "rev-vdW-DF2": 2.61, "RPBE": 1.67, "ωB97M-V": 3.08}, {"member": "4", "note": "[Zr's share of the crystal] + 4 HCOOH → Zr(HCOO)₄ + 4 HF.", "r²SCAN+rVV10": 3.32, "HSE06-D3(BJ)": 3.17, "rev-vdW-DF2": 2.93, "RPBE": 2.22, "ωB97M-V": 3.31}], "agreement": {"margin": 0.03, "all methods but RPBE": {"on_each_member's_sign": {"agree": 4, "disagree": 0}, "on_each_pair's_order": {"agree": 6, "disagree": 0}}, "all methods": {"on_each_member's_sign": {"agree": 4, "disagree": 0}, "on_each_pair's_order": {"agree": 6, "disagree": 0}}, "HSE06-D3(BJ) against r²SCAN+rVV10": {"on_each_member's_sign": {"agree": 4, "disagree": 0}, "on_each_pair's_order": {"agree": 6, "disagree": 0}, "mean_difference": -0.22, "mean_absolute_difference_as_percent_of_the_mean_size": 7.2, "mean_absolute_difference_in_changes_between_members_as_percent_of_their_mean_size": 26.2}, "rev-vdW-DF2 against r²SCAN+rVV10": {"on_each_member's_sign": {"agree": 4, "disagree": 0}, "on_each_pair's_order": {"agree": 6, "disagree": 0}, "mean_difference": -0.51, "mean_absolute_difference_as_percent_of_the_mean_size": 16.7, "mean_absolute_difference_in_changes_between_members_as_percent_of_their_mean_size": 45.2}, "ωB97M-V against r²SCAN+rVV10": {"on_each_member's_sign": {"agree": 4, "disagree": 0}, "on_each_pair's_order": {"agree": 6, "disagree": 0}, "mean_difference": 0.0, "mean_absolute_difference_as_percent_of_the_mean_size": 0.5, "mean_absolute_difference_in_changes_between_members_as_percent_of_their_mean_size": 7.1}, "RPBE against r²SCAN+rVV10": {"on_each_member's_sign": {"agree": 4, "disagree": 0}, "on_each_pair's_order": {"agree": 6, "disagree": 0}, "mean_difference": -1.56, "mean_absolute_difference_as_percent_of_the_mean_size": 51.1, "mean_absolute_difference_in_changes_between_members_as_percent_of_their_mean_size": 176.8}}}]}